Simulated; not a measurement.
{"formula": "K3LaY2Se6", "space_group": "C2/m", "property": "band gap", "method": {"name": "HSE06, without phonons or spin–orbit coupling, but for the values that name the coupling", "program": "dft", "known_error": "In our tests on 150 semiconductors to which it gave 1 to 4 eV, HSE06 missed the measured gap by 0.3 eV on average, and was up to about 1 eV too narrow in ionic ones."}, "notes": ["HSE06's band edges were sought on its k-mesh, at points where the ground state's bands lie at or near their edges, and where its own levels pointed to a narrower gap. So a place that symmetry doesn't fix is usually taken from those bands, and is only rough.", "The change that spin–orbit coupling makes to the gap is from HSE06 made self-consistent with it.", "In our tests on 16 gaps under 4 eV, HSE06 with the coupling was 0.2 eV narrower than measured on average, and it can be 1 eV narrower in an ionic crystal.", "Coordinates of k are in the reciprocal axes of the conventional cell."], "structure": {"cell": {"a": 7.375, "b": 12.773, "c": 7.945, "beta": 108.06}, "sites": [["K", "2a", 0, 0, 0], ["K", "4g", 0, 0.3356, 0], ["La", "2d", 0, 0.5, 0.5], ["Y", "4h", 0, 0.167, 0.5], ["Se", "4i", 0.225, 0, 0.7101], ["Se", "8j", 0.2429, 0.3275, 0.7106]], "relaxed_in": "r²SCAN+rVV10", "starting_structure": "a calculated one from the Alexandria database"}, "values": {"band_gap_eV": 2.85, "gap_type": "indirect", "valence_top_at": "Γ", "conduction_bottom_at": "zone-boundary point k = (0, 1, 0)", "least_direct_gap_eV": 3.26, "least_direct_gap_at": "near k = (0, 0.84, 0)", "band_gap_with_spin_orbit_eV": 2.7, "least_direct_gap_with_spin_orbit_eV": 3.21}, "ground_state": {"method": "r²SCAN+rVV10", "program": "dft", "energy_above_hull_meV_per_atom": 6, "band_gap_eV": 2.39, "magnetic_order": "none"}, "run_times": {"this_property": ["HSE06 single point with band energies, 2 runs (12 atoms): 46 s (3×3×3 k-mesh, bands at 7 k-points) and 46 s (18 k-points, bands at 6 k-points) on 16 vCPUs (Intel Xeon).", "r²SCAN+SOC single point with band energies (12 atoms, 3×3×3 k-mesh, with a search for the band edges over many further k-points): 21 s on 16 vCPUs (Intel Xeon).", "HSE06+SOC single point with band energies (12 atoms, 18 k-points, bands at 2 k-points): 99 s on 32 vCPUs (Intel Xeon).", "r²SCAN single point, 2 runs (12 atoms): 13 s (3×3×3 k-mesh) and 29 s (5×5×5 k-mesh) on 4 vCPUs (Intel Xeon).", "r²SCAN single point with band energies, 2 runs (12 atoms, 3×3×3 k-mesh): 10 s (bands at 47 k-points) and 19 s (bands at 69 k-points) on 16 vCPUs (Intel Xeon).", "r²SCAN single point with band energies (12 atoms, 3×3×3 k-mesh, bands at 23 k-points): 20 s on 4 vCPUs (Intel Xeon).", "Together these used 95 vCPU-minutes."]}}